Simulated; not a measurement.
{"formula": "La2O3", "space_group": "Ia-3", "property": "point defect", "of": {"defect": "interstitial O"}, "method": {"name": "r²SCAN supercell at one k-point, searched from several starting structures in PBEsol, relaxed in VASP, given its energies by single points in our DFT code, corrected for its size, and set against HSE06's band edges, with VASP's changes of energy in a larger supercell of 160 atoms", "program": "VASP 6.6.1 for the supercells' structures, with our DFT code for their energies, our DFT code for the band edges and the permittivity, and pydefect 0.10.1 for the correction", "known_error": "This sort of defect wasn't checked systematically, but donors' levels deeper than 0.1 eV were 0.4 eV from measured ones on average, and anion vacancies' 0.6 eV; formation energies were 0.5 eV off for Schottky and Frenkel pairs, nearly all in halides, and a like calculation of neutral oxygen vacancies was 0.8 eV off; those tests had no larger supercell. All those tests but the oxygen vacancies' had VASP's energies for the supercells, and not our DFT code's. The cells weren't relaxed again in our DFT code, which would usually change the energies only slightly."}, "notes": ["The remaining notes are on the crystal's structure and ground state.", "The gap in r²SCAN is typically 20 to 30% too narrow, by our tests."], "caution": "Some of these results are doubtful; see the notes after them.", "structure": {"cell": {"a": 11.379}, "sites": [["La", "8a", 0, 0, 0], ["La", "24d", 0.2789, 0, 0.25], ["O", "48e", 0.102, 0.1393, 0.6285]], "relaxed_in": "r²SCAN", "starting_structure": "a calculated one from the Materials Project"}, "values": {"host_band_gap_eV": 4.92, "stable_charges": [2, 1, 0, -2], "transition_levels": [{"charges": "+2/+1", "above_valence_band_eV": 0.1, "below_conduction_band_eV": 4.82}, {"charges": "+1/0", "above_valence_band_eV": 0.41, "below_conduction_band_eV": 4.52}, {"charges": "0/-2", "above_valence_band_eV": 1.5, "below_conduction_band_eV": 3.43}], "formation_energy_with_fermi_level_at_valence_band_top_eV": {"+2": 0.9, "+1": 1.0, "0": 1.41, "-1": 3.24, "-2": 4.4}, "formation_energy_with_fermi_level_in_mid_gap_eV": -0.52, "growth_for_these_energies": {"favours_the_defect": "most", "chemical_potentials_from_elements_at_0_K_eV": {"O": -1.1}, "in_equilibrium_with": ["O₂ gas at 1000 K and 1 bar"]}, "opposite_growth": {"chemical_potentials_from_elements_at_0_K_eV": {"O": -6.13}, "in_equilibrium_with": ["elemental La"], "adds_to_formation_energy_eV": 5.03}, "unpaired_electrons": {"+2": 0, "+1": 1, "0": 0, "-2": 0}}, "ground_state": {"method": "r²SCAN", "program": "our DFT code", "energy_above_hull_meV_per_atom": 0, "magnetic_order": "none"}, "notes_on_the_results": {"notes": ["Charges from +2 to −2 were calculated, in a supercell of 80 atoms whose images lie 11.4 Å apart. There, at one mean-value k-point, away from Γ, VASP relaxed 21 defect structures with PBEsol, and then, with r²SCAN, the best at each charge that the defect held. A relaxation stops, often at its first step in the second functional, once it is predicted to gain under 4 meV more in the first or 8 meV in the second, and that gain is counted. One that runs out of steps may have up to 50 meV left. The size correction (after Kumagai and Oba) uses a static permittivity of 17.3.", "Aligned by the mean electrostatic potential, HSE06's valence-band top lies 0.67 eV below r²SCAN's, and its conduction-band bottom 0.35 eV above r²SCAN's, whose gap is 3.90 eV with the supercell's settings. Unless it is said below, a deep level stays put while those edges move, so its depth changes by that edge's shift.", "The formation energies and levels are from single points in our DFT code with r²SCAN, at the same k-point, on the structures that VASP relaxed: the perfect cell's and the defect's at charges of +2, +1, 0, −1 and −2. The elements' energies are our DFT code's too, as the chemical potentials are. The structures, the spins, the orbitals that decide which states count, the changes in the larger supercell and the relaxation that follows a capture are VASP's. So are r²SCAN's own gap and band edges above, and the energy by which the perfect crystal traps a carrier, which therefore compares only roughly with the energies here.", "With r²SCAN, VASP also relaxed the states that are stable or nearly so in a larger supercell, of 160 atoms whose images lie 16.1 Å apart, and corrected them likewise. That changed their energies by +0.02 eV at +2, 0.00 eV at +1, −0.01 eV at 0, −0.04 eV at −1 and −0.06 eV at −2. The results include those changes, while the structures, the relaxation that follows a capture and any other state's energy are the first cell's. Counting from the valence-band top, the first cell alone gave (+2/+1) at 0.13 eV; (+1/0) at 0.42 eV; (0/−2) at 1.53 eV.", "The level (0/−2) takes more than one electron at once (negative U), and there the charge −1 lies 0.34 eV higher.", "At a charge of −2, it has 4 La at 2.38 Å and 6 O at 2.81 to 2.85 Å. At a charge of 0, it has 1 O at 1.50 Å. At a charge of +1, with one unpaired electron and 79% of the atoms' spin on three O, it has 1 O at 1.41 Å, and one O atom has moved 0.9 Å off its site. At a charge of +2, it has 2 O at 1.49 to 1.52 Å.", "From its element at 0 K, whatever else that would form, it costs 1.10 eV less.", "At a charge of 0 the defect can capture an electron from the conduction-band bottom, which frees 3.09 eV. Its luminescence isn't settled, since with the atoms held the charge of −1 didn't stay on the defect, so these numbers are only for information. The atoms then rearrange, by 15.3 amu^½ Å in mass-weighted distance, and give 3.24 eV to phonons, which is more than that, so it gives off no light. Of that relaxation, 0.17 eV is the correction for the cell's size, mostly for the ions' polarisation beyond it. The motion and its forces are only those within the cell. An atom moves by 1.5 Å or more, so that distance is too long if a like site lies nearer. By the forces that set off that motion, the phonons' mean energy is 10 meV, and so the Huang–Rhys factor is 322. The two states' parabolas cross 0.00 eV up, which is the classical barrier to capture without light. Any error in HSE06's gap passes into these energies. This capture is at the level (0/−1), 1.84 eV above the valence-band top and 3.09 eV below the conduction-band bottom. That isn't among the levels above, since the state at a charge of −1 misses being stable by 0.34 eV where it comes nearest. In that state, with one unpaired electron and 57% of the atoms' spin on one O, it has 4 La at 2.44 to 2.55 Å and 6 O at 2.58 to 2.85 Å.", "Much of the conduction-band bottom lies on La, whose 4f levels r²SCAN misplaces, so the defect's levels are less sure than usual. That near the valence-band top, and at so high a charge, (+2/+1) may not lie in the gap at all, given the error of the correction for the cell's size.", "O₂ is taken as no richer than at 1000 K and 1 bar, and all else is at 0 K. With the Fermi level less than 2.72 eV below the conduction-band bottom its energy is below zero, so it would form until it had pushed the Fermi level back.", "The level (+2/+1) lies inside r²SCAN's own valence band, and would leave the gap if it moved with that edge to HSE06's. The level (+1/0) lies inside r²SCAN's own valence band, and would leave the gap if it moved with that edge to HSE06's. By this method, the last hole at a charge of +2 and +1 is bound hardly more deeply, if at all, than one that traps itself in the perfect crystal, which gains 0.38 eV with its self-interaction avoided. So it may belong or pass to the host, and those charges may not be stable. Each charge's spin was chosen in PBEsol, at a k-point that splits degenerate levels, so a higher one may be the true one. Only its likeliest places were calculated, so a lower one may have been missed. Only the nearest neighbours are listed, so longer bonds may be left out. HSE06 often makes so wide a gap too narrow, by a few tenths of an eV or, in the widest, by over 2 eV, so levels may lie further from one edge or both than is given, and one just inside the true gap may be missed. The edges' error also passes into the formation energies of charged states, and of those with a shallow or localised carrier.", "Another form of this crystal is 3 meV per atom lower, so this one may be unstable to a distortion that this supercell can't hold."]}, "run_times": {"this_property": ["Our DFT code, r²SCAN single point, 7 runs: from 14 s (40 atoms, 3×3×3 k-mesh) to 86 s (81 atoms, 1 k-point, spin-polarised, charged cell) on 4 vCPUs, summing to 5.5 min.", "Our DFT code, HSE06 single point with band energies (40 atoms, 2×2×2 k-mesh, bands at 2 k-points): 3.7 min on 16 vCPUs (AMD EPYC).", "Our DFT code, r²SCAN single point with band energies (40 atoms, 3×3×3 k-mesh, bands at 4 k-points): 11 s on 16 vCPUs (AMD EPYC).", "Our DFT code, r²SCAN DFPT Γ-point phonons, permittivity and Born charges with their ground state (40 atoms, 3×3×3 k-mesh, further k-points of its own for the field's response): 2.3 min on 16 vCPUs (AMD EPYC).", "pydefect, finite-size charge corrections, 24 runs: 2 to 3 s each on 4 vCPUs, summing to 56 s.", "Its runs, timed or not, include those on the perfect crystal, and any on an element, but not those behind its hull of competing phases."]}}